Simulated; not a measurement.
{"formula": "KLiSO4", "space_group": "P31c", "property": "electric field gradients and quadrupole couplings", "method": {"name": "r²SCAN", "program": "dft", "known_error": "In our tests on 74 crystals, 83 quadrupole couplings of various elements lay typically 10% from the measured ones, and within 25% four times in five, though small ones can be far off."}, "notes": ["The gradients are for atoms at rest. Vzz is the tensor's principal value of largest size. A coupling is the size of eQVzz/h, for the isotope's tabulated quadrupole moment Q (Stone, IAEA, INDC(NDS)-0833, 2021). A site's number counts its element's sites in the structure's order.", "The remaining notes are on the crystal's structure and ground state.", "The gap in r²SCAN is typically 20 to 30% too narrow, by our tests."], "values": {"sites": {"K": {"Vzz_1e21_V_per_m2": -1.5, "asymmetry": 0.01, "isotope": "39K", "quadrupole_coupling_size_MHz": 2.19, "highest_NQR_line_MHz": 1.09}, "Li": {"Vzz_1e21_V_per_m2": 0.053, "asymmetry": 0.0, "Vzz_axis": "along c (towards a neighbouring O)", "isotope": "7Li", "quadrupole_coupling_size_MHz": 0.051, "highest_NQR_line_MHz": 0.026}, "S": {"Vzz_1e21_V_per_m2": 0.34, "asymmetry": 0.0, "isotope": "33S", "quadrupole_coupling_size_MHz": 0.564, "highest_NQR_line_MHz": 0.282}, "O1": {"Vzz_1e21_V_per_m2": 13.4, "asymmetry": 0.0, "isotope": "17O", "quadrupole_coupling_size_MHz": 8.27, "highest_NQR_line_MHz": 2.48}, "O2": {"Vzz_1e21_V_per_m2": 13.5, "asymmetry": 0.02, "isotope": "17O", "quadrupole_coupling_size_MHz": 8.36, "highest_NQR_line_MHz": 2.51}}}, "structure": {"cell": {"a": 5.11, "c": 8.705}, "sites": [["K", "2a", 0, 0, 0], ["Li", "2b", "1/3", "2/3", 0.1872], ["S", "2b", "1/3", "2/3", 0.7984], ["O", "2b", "1/3", "2/3", 0.9684], ["O", "6c", 0.0574, 0.3946, 0.7432]], "relaxed_in": "r²SCAN", "starting_structure": "a calculated one from the Materials Project"}, "ground_state": {"method": "r²SCAN", "program": "dft", "energy_above_hull_meV_per_atom": 0, "magnetic_order": "none"}, "notes_on_the_results": {"notes": ["The remaining notes are on the crystal's structure and ground state.", "The crystal's relaxation began in space group Cc with 14 atoms in the primitive cell, and ended within 0.03 Å of the higher symmetry of space group P31c."]}, "run_times": {"this_property": ["r²SCAN single point with electric field gradients (14 atoms, 180 k-points): 13 s on 4 vCPUs (AMD EPYC)."]}}